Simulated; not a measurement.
{"material": "amorphous SiO₂/largely crystalline HfO₂ with an oxide layer of 50% Sc and 50% Zr", "family": "dipole layers between amorphous silica and largely crystalline hafnia", "design": {"dopant": "Sc", "codopant": "Zr", "share": 50}, "added_cations_1e14_per_cm2": {"Sc": 3.63, "Zr": 3.63}, "method": "Learned potentials made this structure. NEP89 quenched the two films, and PET-MAD relaxed them, and then, with every mass set to 25 u, melted the middle of the stack at 5000 K, held it at 3200 K for 4.5 ps, cooled it to 1400 K in 9 ps and then to 100 K, and relaxed it. r²SCAN at 500 eV (PAW, Γ point, dipole correction) then relaxed it for up to 12 steps, towards 0.12 eV/Å. Atoms tagged 0 stayed where the potentials put them, and those tagged 2 moved as one body. The undoped stacks' and crystalline oxides' values were calculated beforehand in the DFT code, with the same PAW files. A threshold shift is the vacuum step of a blank, which is the same stack with a layer of HfO₂, less this stack's.", "check_against_measurements": "This method missed its check: for six elements, differences between mean shifts were 0.32 V off, where 0.25 was allowed and predicting no change gives 0.44. That supports a large change's direction, and not its size. The other quantities are unchecked. Measured with Sc alone, in other stacks: −0.05 V for a whole film of its oxide, with fixed charge taken out (Adachi et al., ECS Transactions 11(4), 157, 2007). No measured shift was compared for Zr.", "limits": "There is no silicon channel, gate metal or fixed charge, and the layer was put at the interface by hand. The potentials have no explicit long-range electrostatics. PET-MAD's energies favour large dipoles more than r²SCAN's do, so it probably exaggerates differences between layers. The slab's free faces can set its gap. The melt's height is fixed by an assumed volume for each oxide, which the added thickness mostly repeats.", "note": "This is one small glass. Its step scatters from glass to glass by 0.6 to 1.2 V, depending on the layer, so only the mean of many is a prediction. A state's shares are as the DFT code divides it among the atoms, and another division would give other shares.", "zero_of_the_shifts": "The blank only adds HfO₂ to HfO₂, which should shift nothing, yet its vacuum step lies 0.26 ± 0.05 V from that of the stack with no layer, for an unknown cause. So the zero of these shifts is unsure by about that much, and those from the blank were mostly more negative than the measured ones. This layer's mean shift is negative from the blank and positive from the stack with no layer, so the calculation doesn't show which way it moves a threshold.", "threshold_shift_of_all_cells_V": {"mean": -0.01, "standard_error": 0.059, "cells": 127, "mean_from_the_stack_with_no_layer": 0.251}, "r2SCAN": {"vacuum_step_hafnia_less_silica_eV": -1.595, "slab_gap_eV": 4.243, "highest_filled_state_shares": {"O": 0.95, "Si": 0.02, "Hf": 0.01, "Zr": 0.0, "Sc": 0.02}, "lowest_empty_state_shares": {"O": 0.39, "Si": 0.0, "Hf": 0.6, "Zr": 0.0, "Sc": 0.0}, "threshold_shift_V": 0.046, "largest_force_left_eV_per_angstrom": 0.086, "dopants": {"Sc": {"effective_coordination_number": 4.97, "oxygen_bond_angstrom": 2.057, "share_of_its_oxygens_on_Si": 0.11, "share_of_its_oxygens_on_Hf": 0.79}, "Zr": {"effective_coordination_number": 5.43, "oxygen_bond_angstrom": 2.084, "share_of_its_oxygens_on_Si": 0.3, "share_of_its_oxygens_on_Hf": 0.65}}, "Si_O_Si_bridges": 42, "oxygens_on_one_Si": 12, "O_O_bonds": 0}, "structure_from_the_learned_potentials": {"cell_angstrom": [10.5, 10.5, 29.0], "elements": "O O Si O O O O O O O Si O O O Si Si O O Si Si O O Si Si O O Si O Si Si O Si Si Si Si Si O Si Si O Si O Si O O O O O Si O O O O O O Si O O O O O O O Si O O Si O O O O O Hf O O Hf O O O O O Hf Hf Hf O Hf O O O O Hf O O O Hf O O Hf Hf O O O O O O O Hf O O O Hf Hf Hf O O O O O O O O Hf O O O Hf Hf Hf O Hf O Hf O O Hf O O O O Hf Hf Hf O O O O O O O O Zr O Zr Sc Zr Sc O O Zr Sc O O Sc O O O", "tags": "0101110100101101000010010111110001110000000001010000111101111101111110002112122122111122222122111122112112122111211221212211211212222112112212211111111111111111111111", "positions_angstrom": [[8.918, 8.432, 8.333], [3.274, 10.476, 12.196], [9.775, 1.052, 7.099], [7.945, 9.994, 10.106], [9.141, 7.696, 10.809], [5.627, 0.54, 10.957], [4.837, 8.443, 7.931], [1.35, 5.135, 14.146], [6.283, 1.078, 8.546], [0.777, 1.049, 6.512], [6.27, 8.808, 13.32], [5.702, 6.305, 5.502], [0.225, 9.731, 10.103], [4.961, 6.626, 9.922], [7.134, 6.383, 6.374], [2.976, 0.363, 13.722], [3.78, 4.45, 5.247], [2.109, 9.531, 5.387], [1.842, 8.138, 6.228], [5.511, 2.351, 7.901], [6.532, 4.527, 14.3], [2.535, 3.349, 7.201], [4.111, 5.93, 5.898], [7.912, 3.661, 10.288], [6.579, 3.515, 7.678], [0.906, 7.593, 13.575], [0.548, 0.879, 9.885], [4.524, 4.97, 11.795], [1.97, 6.428, 13.286], [9.236, 9.004, 9.834], [4.159, 5.885, 7.522], [8.142, 3.76, 7.4], [2.794, 3.078, 8.77], [0.068, 1.43, 12.942], [2.951, 4.626, 11.366], [8.262, 7.204, 12.084], [8.94, 2.442, 6.799], [2.239, 0.499, 6.085], [9.228, 8.556, 6.742], [8.087, 7.658, 5.972], [5.133, 6.892, 8.365], [8.111, 5.044, 6.375], [3.501, 2.99, 5.936], [4.367, 2.756, 8.97], [4.866, 2.257, 6.426], [0.231, 1.519, 11.339], [2.849, 6.98, 5.579], [6.448, 4.363, 10.217], [3.508, 9.333, 8.26], [3.264, 0.193, 7.366], [6.653, 6.576, 7.917], [2.259, 8.384, 7.797], [7.8, 8.598, 12.775], [2.529, 3.426, 12.34], [10.218, 2.845, 13.669], [4.455, 9.954, 11.226], [0.204, 7.961, 6.285], [2.58, 4.309, 9.811], [7.724, 2.064, 10.432], [6.873, 6.429, 11.697], [5.202, 8.786, 12.058], [1.529, 1.151, 13.68], [8.663, 4.085, 8.911], [6.927, 0.744, 10.006], [3.65, 9.626, 9.844], [8.661, 4.096, 11.618], [5.738, 5.611, 10.92], [1.838, 1.774, 9.314], [9.57, 0.278, 13.428], [9.102, 10.183, 6.49], [2.8, 1.732, 5.154], [9.939, 0.973, 8.719], [10.307, 8.051, 23.419], [7.177, 2.164, 18.943], [1.765, 2.898, 19.467], [6.806, 2.804, 23.422], [1.456, 5.355, 20.2], [1.559, 4.097, 23.794], [3.306, 1.328, 22.032], [5.639, 1.975, 16.461], [10.305, 9.303, 21.836], [3.306, 2.802, 23.42], [2.961, 7.986, 15.802], [10.481, 9.311, 19.721], [0.149, 4.988, 17.914], [5.527, 2.712, 14.705], [8.557, 1.658, 23.846], [3.306, 6.579, 22.034], [6.808, 6.578, 22.034], [8.555, 9.347, 23.794], [8.557, 5.466, 22.321], [2.799, 8.353, 17.787], [10.307, 6.581, 22.03], [1.555, 1.656, 23.844], [10.188, 6.543, 14.835], [3.872, 1.65, 14.151], [4.804, 8.03, 19.66], [10.404, 4.044, 19.684], [3.307, 8.052, 23.421], [5.056, 1.656, 23.845], [1.597, 0.111, 20.169], [8.557, 4.82, 20.124], [10.306, 1.33, 22.033], [9.889, 2.526, 18.47], [6.625, 10.256, 18.116], [5.057, 6.906, 23.846], [5.198, 6.481, 18.315], [6.806, 9.302, 21.837], [10.306, 4.053, 21.839], [8.692, 7.388, 15.626], [6.579, 9.142, 19.746], [8.412, 4.027, 13.568], [6.808, 8.051, 23.421], [5.106, 5.31, 20.21], [7.36, 2.236, 13.856], [5.052, 4.097, 23.794], [8.553, 4.098, 23.796], [1.24, 7.012, 16.252], [6.807, 1.329, 22.034], [10.032, 7.761, 18.505], [8.559, 6.906, 23.846], [5.056, 0.216, 22.321], [8.537, 10.058, 20.028], [0.012, 0.034, 18.14], [3.306, 4.052, 21.836], [5.311, 1.288, 18.296], [6.725, 3.977, 19.609], [1.555, 0.217, 22.318], [5.044, 0.034, 20.184], [5.056, 5.467, 22.321], [5.056, 9.346, 23.794], [8.555, 0.217, 22.321], [6.806, 4.051, 21.838], [3.334, 6.815, 14.083], [3.248, 9.359, 19.582], [1.554, 9.347, 23.792], [8.734, 1.966, 16.18], [3.388, 0.476, 18.184], [3.307, 9.301, 21.837], [10.307, 2.802, 23.422], [3.276, 4.185, 19.75], [1.556, 5.467, 22.321], [1.555, 6.906, 23.846], [9.351, 4.717, 15.28], [4.62, 6.934, 16.425], [6.341, 10.211, 14.138], [1.637, 8.053, 19.951], [8.495, 9.978, 16.432], [3.242, 5.598, 18.327], [2.987, 9.706, 14.824], [1.402, 6.731, 18.379], [4.752, 2.906, 19.36], [10.11, 3.366, 16.563], [8.454, 8.191, 17.276], [8.124, 0.478, 14.752], [5.117, 5.924, 14.692], [5.947, 7.568, 14.24], [7.009, 7.571, 18.548], [2.237, 3.255, 14.319], [8.565, 0.891, 17.99], [2.169, 6.005, 11.749], [6.401, 4.958, 17.952], [1.537, 1.327, 18.272], [3.977, 4.087, 14.902], [1.412, 2.607, 16.265], [8.995, 6.186, 13.126]]}, "structure_after_r2SCAN": {"cell_angstrom": [10.5, 10.5, 29.0], "elements": "O O Si O O O O O O O Si O O O Si Si O O Si Si O O Si Si O O Si O Si Si O Si Si Si Si Si O Si Si O Si O Si O O O O O Si O O O O O O Si O O O O O O O Si O O Si O O O O O Hf O O Hf O O O O O Hf Hf Hf O Hf O O O O Hf O O O Hf O O Hf Hf O O O O O O O Hf O O O Hf Hf Hf O O O O O O O O Hf O O O Hf Hf Hf O Hf O Hf O O Hf O O O O Hf Hf Hf O O O O O O O O Zr O Zr Sc Zr Sc O O Zr Sc O O Sc O O O", "tags": "0101110100101101000010010111110001110000000001010000111101111101111110002112122122111122222122111122112112122111211221212211211212222112112212211111111111111111111111", "positions_angstrom": [[8.918, 8.432, 8.333], [3.184, 10.811, 12.109], [9.775, 1.052, 7.099], [7.934, 10.067, 10.071], [9.023, 7.754, 10.777], [5.602, 0.594, 10.953], [4.837, 8.443, 7.931], [1.237, 5.458, 14.088], [6.283, 1.078, 8.546], [0.777, 1.049, 6.512], [6.156, 9.039, 13.333], [5.702, 6.305, 5.502], [0.189, 9.779, 10.161], [4.904, 6.663, 9.918], [7.134, 6.383, 6.374], [2.876, 0.699, 13.638], [3.78, 4.45, 5.247], [2.109, 9.531, 5.387], [1.842, 8.138, 6.228], [5.511, 2.351, 7.901], [6.396, 4.88, 14.329], [2.535, 3.349, 7.201], [4.111, 5.93, 5.898], [7.864, 3.736, 10.285], [6.579, 3.515, 7.678], [0.816, 7.87, 13.415], [0.515, 0.927, 9.919], [4.437, 4.954, 11.761], [1.906, 6.705, 13.202], [9.208, 9.062, 9.822], [4.159, 5.885, 7.522], [8.142, 3.76, 7.4], [2.794, 3.078, 8.77], [-0.066, 1.661, 12.941], [2.842, 4.749, 11.332], [8.084, 7.36, 12.029], [8.94, 2.442, 6.799], [2.239, 0.499, 6.085], [9.228, 8.556, 6.742], [8.087, 7.658, 5.972], [5.133, 6.892, 8.365], [8.111, 5.044, 6.375], [3.501, 2.99, 5.936], [4.367, 2.756, 8.97], [4.866, 2.257, 6.426], [0.127, 1.623, 11.334], [2.849, 6.98, 5.579], [6.402, 4.438, 10.177], [3.508, 9.333, 8.26], [3.264, 0.193, 7.366], [6.653, 6.576, 7.917], [2.259, 8.384, 7.797], [7.606, 8.777, 12.632], [2.282, 3.644, 12.342], [10.058, 3.096, 13.625], [4.353, 10.103, 11.228], [0.204, 7.961, 6.285], [2.554, 4.344, 9.779], [7.675, 2.14, 10.462], [6.726, 6.494, 11.74], [4.981, 8.952, 12.173], [1.396, 1.423, 13.692], [8.663, 4.085, 8.911], [6.909, 0.804, 10.019], [3.61, 9.669, 9.843], [8.558, 4.256, 11.614], [5.648, 5.636, 10.92], [1.828, 1.794, 9.347], [9.434, 0.531, 13.489], [9.102, 10.183, 6.49], [2.8, 1.732, 5.154], [9.939, 0.973, 8.719], [9.943, 8.649, 23.418], [6.83, 2.751, 18.947], [1.409, 3.488, 19.51], [6.443, 3.401, 23.42], [1.094, 5.96, 20.192], [1.196, 4.694, 23.792], [2.943, 1.926, 22.03], [5.371, 2.484, 16.457], [9.941, 9.9, 21.834], [2.943, 3.4, 23.418], [2.769, 8.373, 15.768], [10.126, 9.869, 19.698], [-0.172, 5.524, 17.9], [5.345, 3.111, 14.66], [8.193, 2.255, 23.844], [2.943, 7.177, 22.032], [6.444, 7.176, 22.032], [8.191, 9.944, 23.792], [8.193, 6.064, 22.319], [2.549, 8.862, 17.742], [9.944, 7.178, 22.028], [1.192, 2.253, 23.842], [10.075, 6.928, 14.732], [3.735, 2.002, 14.083], [4.475, 8.617, 19.688], [10.049, 4.63, 19.686], [2.943, 8.65, 23.419], [4.692, 2.254, 23.844], [1.239, 0.679, 20.172], [8.203, 5.412, 20.129], [9.942, 1.927, 22.032], [9.554, 3.066, 18.524], [6.252, 10.864, 18.126], [4.694, 7.504, 23.844], [4.873, 7.061, 18.355], [6.442, 9.899, 21.836], [9.942, 4.651, 21.838], [8.684, 7.945, 15.497], [6.24, 9.74, 19.728], [8.276, 4.333, 13.56], [6.444, 8.649, 23.419], [4.75, 5.902, 20.212], [7.16, 2.563, 13.825], [4.689, 4.694, 23.793], [8.189, 4.696, 23.794], [1.047, 7.419, 16.2], [6.443, 1.927, 22.032], [9.711, 8.324, 18.453], [8.195, 7.503, 23.844], [4.693, 0.813, 22.319], [8.189, 10.644, 20.016], [-0.326, 0.591, 18.141], [2.943, 4.65, 21.834], [4.951, 1.876, 18.3], [6.377, 4.549, 19.621], [1.192, 0.814, 22.317], [4.694, 0.626, 20.188], [4.693, 6.064, 22.32], [4.692, 9.944, 23.792], [8.191, 0.815, 22.319], [6.442, 4.649, 21.836], [3.22, 7.155, 14.053], [2.912, 9.918, 19.559], [1.191, 9.944, 23.79], [8.499, 2.435, 16.171], [3.041, 1.04, 18.196], [2.943, 9.898, 21.835], [9.943, 3.4, 23.42], [2.92, 4.77, 19.754], [1.192, 6.064, 22.32], [1.192, 7.504, 23.844], [9.231, 5.114, 15.229], [4.383, 7.363, 16.424], [6.275, 10.48, 14.069], [1.302, 8.637, 19.899], [8.142, 10.441, 16.508], [2.904, 6.152, 18.319], [2.94, 10.04, 14.733], [1.087, 7.284, 18.344], [4.397, 3.507, 19.347], [9.867, 3.833, 16.61], [8.156, 8.599, 17.172], [7.954, 0.862, 14.745], [4.966, 6.273, 14.768], [5.919, 7.865, 14.363], [6.662, 8.181, 18.506], [2.043, 3.569, 14.326], [8.197, 1.431, 17.997], [2.18, 6.205, 11.69], [6.09, 5.549, 17.976], [1.193, 1.878, 18.347], [3.782, 4.457, 14.855], [1.16, 3.067, 16.3], [8.861, 6.414, 13.096]]}, "run_times": ["melt and quench of 2 cells with the learned potential PET-MAD, 64 runs (166 atoms): 2,042 to 5,586 s each on 4 vCPUs (AMD EPYC, Intel Xeon).", "r²SCAN relaxation, 128 runs (166 atoms): 121 to 901 s each on 16 vCPUs (AMD EPYC, Intel Xeon).", "HSE06 single point, 4 runs (166 atoms): 577 to 1,641 s each on 16 vCPUs (AMD EPYC, Intel Xeon)."]}